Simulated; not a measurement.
{"formula": "YAgGa", "space_group": "Imm2", "property": "electric field gradients and quadrupole couplings", "method": {"name": "r²SCAN", "program": "dft", "known_error": "In our tests on 74 crystals, 83 quadrupole couplings of various elements lay typically 10% from the measured ones, and within 25% four times in five, though small ones can be far off."}, "notes": ["The gradients are for atoms at rest. Vzz is the tensor's principal value of largest size. A coupling is the size of eQVzz/h, for the isotope's tabulated quadrupole moment Q (Stone, IAEA, INDC(NDS)-0833, 2021). A site's number counts its element's sites in the structure's order."], "caution": "Some of these results are doubtful; see the notes after them.", "structure": {"cell": {"a": 4.554, "b": 7.031, "c": 7.834}, "sites": [["Y", "2a", 0, 0, 0], ["Y", "2b", 0, 0.5, 0.0529], ["Ag", "4d", 0, 0.2212, 0.3614], ["Ga", "4d", 0, 0.3002, 0.6934]], "relaxed_in": "r²SCAN", "starting_structure": "a guess, made by putting other elements into another crystal's structure, and relaxing or resizing it with learned potentials"}, "values": {"sites": {"Y1": {"Vzz_1e21_V_per_m2": 2.41, "asymmetry": 0.4}, "Y2": {"Vzz_1e21_V_per_m2": -2.48, "asymmetry": 0.36}, "Ag": {"Vzz_1e21_V_per_m2": 13.9, "asymmetry": 0.09}, "Ga": {"Vzz_1e21_V_per_m2": 5.56, "asymmetry": 0.06, "Vzz_axis": "towards a neighbouring Ga", "isotope": "69Ga", "quadrupole_coupling_size_MHz": 23.0, "highest_NQR_line_MHz": 11.5}}}, "ground_state": {"method": "r²SCAN", "program": "dft", "energy_above_hull_meV_per_atom": 0, "magnetic_order": "none"}, "notes_on_the_results": {"notes": ["Among the atoms of Ga, Vzz lies along 2 different directions.", "By Löwdin's projections, Ga's p orbital along the axis of Vzz holds 0.81 electrons, and the two across it 0.99 each on average. These counts move charge from anions to cations, so they compare only between sites with like neighbours, and to about 0.03 electron. In our tests an imbalance of under 0.2 electron followed the gradient poorly.", "At Y1, Y2 and Ag, a coarser mesh of k-points may change the gradient by up to a quarter, or by 0.04 × 10²¹ V/m² where it is small.", "The remaining notes are on the crystal's structure and ground state.", "Learned potentials relaxed some other structures of this formula and put them higher, and DFT didn't calculate them, so one may still be lower."]}, "run_times": {"this_property": ["r²SCAN single point with electric field gradients (6 atoms, 3,456 k-points): 26 s on 16 vCPUs (AMD EPYC).", "r²SCAN single point with electric field gradients (6 atoms, 1,440 k-points): 44 s on 4 vCPUs (AMD EPYC).", "r²SCAN single point (6 atoms, 768 k-points): 35 s on 4 vCPUs (AMD EPYC).", "Together these used 12 vCPU-minutes."]}}